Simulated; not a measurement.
{"material": "amorphous Zr₀.₇La₀.₃O₁.₈₅ on monolayer MoS₂", "family": "amorphous insulators on monolayer channels", "design": {"channel": "MoS2", "host": "Zr", "guest": "La", "share": 0.3, "nitrogen": 0}, "what": "one periodic stack of amorphous Zr₀.₇La₀.₃O₁.₈₅ and monolayer MoS₂, with two interfaces", "formula": "La12Mo12Zr28H8O78S24", "method": "A stack is periodic, with one perfect trigonal prismatic sheet of 12 formula units between the two faces of a film of the insulator. The film was melted and quenched alone by the learned potential PET-MAD, with every mass set to 25 u, and four hydrogens on each face, which extra anions balance (two H₂O in an oxide). Restraints kept it within 21 Å, the anions apart, and each hydrogen on an anion near its face. That potential, with D3's dispersion, laid the sheet on the film and set the stack's height. Then r²SCAN+rVV10 relaxed its atoms for up to about eight steps at Γ, and r²SCAN at one other k-point lined up the sheet and the film's middle by the potentials at their atoms. The insulator's edges are medians over 6 cells of the glass alone, which PET-MAD quenched and r²SCAN relaxed. They are from PBE0 with 1/ε∞ of exact exchange, in one snapshot of PET-MAD's zero-point and 300 K vibrations. The sheet is cut from the 2H crystal, as r²SCAN+rVV10 relaxes that. Its edges are the free sheet's in HSE06, each moved as spin–orbit coupling moves r²SCAN's. The code is our DFT code, but for the crystal, the spin–orbit shifts and the glass's ε∞, which are VASP's.", "check_against_measurements": {"summary": "This method failed its check, against 20 barriers for holes by photoemission on MoS₂ and WS₂ of one or more layers. A change of insulator was 1.31 eV off (root mean square), where 0.5 was allowed and predicting no change gives 1.28. The values were 1.0 eV off, and the worst, one each of TiO₂ and ZnO, 2.5 eV. Three changes of channel on silica were 0.95 eV off, against 0.57. Six conduction edges by internal photoemission were from 0.4 eV too low to 1.4 eV too high. These figures are from before hydrogen was tethered to the anions in the melt. The channel's gap, which the barrier for electrons subtracts, is unchecked, as are the density, the permittivity and the bonds.", "properties": {}}, "caveats": ["The barriers rest on the dipoles of the film's faces, which the potential and the assumed amount of hydrogen set, and the standard errors leave that out. The potential feels no long-range field, and nothing keeps a film unpolarised. So a stack's barriers are for the film's middle, between faces whose own can differ by 2 eV. An insulator that is grown on a sheet may meet it quite differently, and its screening of the sheet's gap isn't included.", "A stack has a gap if r²SCAN gives it over 0.3 eV at its one k-point. The others are averaged in, and the mean is unsound if they are the majority.", "By our own rule, a cell is partly crystallised if its cations' strongest Bragg peak is over half a perfect crystal's. Glassy ones have 0.15 to 0.4 of it, and some lie between.", "The hybrid's gaps of these glasses can miss those of real films by about 2 eV either way. Silica's is 9.9 eV against a measured 8.9 (Afanas'ev and Stesmans, 2000).", "The quick quench leaves defects in some films, such as molecules of water, or silicon with under four anions."], "against_photoemission": "This very pair wasn't compared. In the check's ZrO₂ on monolayer MoS₂, the barrier for holes is 1.51 eV below one group's measured value. In the check's ZrO₂ on multilayer MoS₂, the barrier for holes is 0.23 eV above one group's measured value. Those two groups' measurements conflict by about 1.7 eV, once the calculated change with thickness is allowed for. This design may miss by another amount.", "this_stack": {"electron_barrier_ev": 2.279, "hole_barrier_ev": 1.361, "r2scan_gap_at_one_k_point_ev": 2.11}, "mean_of_all_stacks": {"electron_barrier_ev": 2.478, "hole_barrier_ev": 1.16, "percent_with_a_gap": 100.0}, "partly_crystallised": false, "strongest_bragg_peak_of_the_cations": 0.301, "closest_pair_across_without_hydrogen": {"atoms": "S–O", "angstrom": 3.02}, "hydrogens_on_no_anion": 0, "oxygens_with_two_or_more_hydrogens": 0, "quench_ps": 14.1, "structure_from_learned_potential": {"lattice_angstrom": [[11.0, 0.0, 0.0], [-5.5, 9.526, 0.0], [0.0, 0.0, 27.312]], "sites_fractional": [["Mo", 0.174, 0.6448, 0.0624], ["S", 0.8363, 0.3084, 0.0065], ["S", 0.8384, 0.3131, 0.1205], ["Mo", 0.3391, 0.9781, 0.0646], ["S", 0.0046, 0.6443, 0.0057], ["S", 0.0041, 0.6412, 0.1167], ["Mo", 0.1718, 0.1445, 0.0641], ["S", 0.8365, 0.8114, 0.0069], ["S", 0.8379, 0.8105, 0.1196], ["Mo", 0.3381, 0.4775, 0.0639], ["S", 0.0049, 0.1439, 0.0072], ["S", 0.005, 0.1448, 0.1211], ["Mo", 0.5058, 0.8112, 0.0651], ["S", 0.1719, 0.4768, 0.0062], ["S", 0.171, 0.4793, 0.1201], ["Mo", 0.5048, 0.3111, 0.0645], ["S", 0.1739, 0.9795, 0.0068], ["S", 0.1702, 0.9772, 0.1208], ["Mo", 0.6697, 0.6428, 0.0639], ["S", 0.3383, 0.3104, 0.0073], ["S", 0.3374, 0.3109, 0.121], ["Mo", 0.8378, 0.9784, 0.0641], ["S", 0.5048, 0.6455, 0.0074], ["S", 0.5043, 0.6432, 0.1215], ["Mo", 0.6716, 0.1443, 0.0646], ["S", 0.3432, 0.814, 0.0076], ["S", 0.3368, 0.8098, 0.1213], ["Mo", 0.8348, 0.475, 0.0623], ["S", 0.5055, 0.1447, 0.0078], ["S", 0.5056, 0.1452, 0.1218], ["Mo", 0.0054, 0.8121, 0.0627], ["S", 0.6682, 0.4768, 0.0065], ["S", 0.6721, 0.4782, 0.1207], ["Mo", 0.0042, 0.3112, 0.0637], ["S", 0.6711, 0.9777, 0.0079], ["S", 0.6729, 0.9784, 0.1218], ["O", 0.3358, 0.8786, 0.5772], ["O", 0.8524, 0.0649, 0.6111], ["O", 0.018, 0.1366, 0.2633], ["Zr", 0.983, 0.7895, 0.4758], ["O", 0.1303, 0.9233, 0.7301], ["Zr", 0.4364, 0.7506, 0.7519], ["O", 0.411, 0.1625, 0.7502], ["La", 0.5694, 0.7895, 0.3242], ["Zr", 0.2379, 0.5387, 0.2882], ["O", 0.3161, 0.1339, 0.5647], ["O", 0.0314, 0.521, 0.2826], ["Zr", 0.0971, 0.7318, 0.2718], ["O", 0.5422, 0.1047, 0.3589], ["O", 0.5719, 0.9477, 0.7683], ["O", 0.6734, 0.3817, 0.2938], ["Zr", 0.2547, 0.2687, 0.5914], ["Zr", 0.7341, 0.8462, 0.5852], ["La", 0.5008, 0.1011, 0.5181], ["Zr", 0.5805, 0.5063, 0.2744], ["La", 0.8937, 0.5728, 0.5916], ["O", 0.3698, 0.2593, 0.3771], ["O", 0.3862, 0.4522, 0.558], ["Zr", 0.7914, 0.2919, 0.6966], ["Zr", 0.6068, 0.1396, 0.2893], ["O", 0.5506, 0.8261, 0.6039], ["Zr", 0.5413, 0.2462, 0.4033], ["O", 0.8164, 0.0408, 0.4295], ["O", 0.8159, 0.2502, 0.3049], ["La", 0.3472, 0.6602, 0.5429], ["O", 0.1304, 0.8902, 0.4062], ["O", 0.0681, 0.6734, 0.4625], ["O", 0.854, 0.782, 0.4174], ["O", 0.7082, 0.643, 0.5889], ["O", 0.8604, 0.2126, 0.5139], ["O", 0.8819, 0.9453, 0.7452], ["O", 0.3785, 0.0929, 0.4459], ["O", 0.4319, 0.1198, 0.2538], ["O", 0.888, 0.3691, 0.6316], ["O", 0.1275, 0.244, 0.4365], ["O", 0.9564, 0.6705, 0.3321], ["La", 0.3223, 0.4708, 0.4071], ["O", 0.8978, 0.6683, 0.7369], ["Zr", 0.2077, 0.1029, 0.4215], ["O", 0.4412, 0.5956, 0.2784], ["O", 0.0912, 0.2249, 0.5465], ["O", 0.6031, 0.3646, 0.5658], ["O", 0.1399, 0.3542, 0.6316], ["Zr", 0.482, 0.9495, 0.6365], ["O", 0.9668, 0.4625, 0.7302], ["O", 0.6522, 0.2545, 0.4627], ["O", 0.2785, 0.7476, 0.2726], ["O", 0.1085, 0.924, 0.8329], ["O", 0.4221, 0.3497, 0.2419], ["O", 0.4456, 0.0504, 0.8412], ["O", 0.078, 0.009, 0.4804], ["La", 0.1357, 0.7062, 0.7136], ["Zr", 0.6549, 0.8691, 0.465], ["La", 0.9487, 0.1842, 0.3527], ["O", 0.2821, 0.6008, 0.4663], ["O", 0.5795, 0.7242, 0.4143], ["Zr", 0.1128, 0.3683, 0.704], ["O", 0.518, 0.4542, 0.4564], ["O", 0.1433, 0.2088, 0.7199], ["O", 0.2485, 0.5506, 0.7297], ["O", 0.3207, 0.655, 0.3612], ["O", 0.024, 0.8071, 0.5497], ["Zr", 0.9676, 0.8536, 0.779], ["O", 0.8087, 0.8353, 0.6538], ["Zr", 0.1801, 0.9269, 0.5973], ["Zr", 0.5452, 0.11, 0.7775], ["O", 0.3823, 0.8061, 0.6893], ["Zr", 0.6779, 0.5911, 0.413], ["O", 0.4909, 0.8938, 0.4797], ["Zr", 0.5365, 0.2562, 0.6305], ["Zr", 0.9363, 0.034, 0.677], ["O", 0.6362, 0.4729, 0.7723], ["O", 0.5949, 0.1266, 0.5953], ["Zr", 0.9739, 0.8602, 0.3521], ["Zr", 0.9547, 0.2823, 0.5804], ["O", 0.0103, 0.4755, 0.548], ["La", 0.8875, 0.8931, 0.2335], ["O", 0.734, 0.4453, 0.3931], ["Zr", 0.2597, 0.8812, 0.8454], ["O", 0.5962, 0.1254, 0.6895], ["O", 0.7335, 0.2895, 0.7736], ["O", 0.695, 0.4118, 0.6683], ["O", 0.6201, 0.9754, 0.2753], ["O", 0.7889, 0.5986, 0.4911], ["O", 0.1883, 0.3677, 0.3335], ["Zr", 0.9695, 0.1202, 0.4852], ["La", 0.671, 0.6131, 0.6945], ["O", 0.1137, 0.0577, 0.6364], ["O", 0.3484, 0.0374, 0.6522], ["La", 0.282, 0.7826, 0.4206], ["O", 0.1897, 0.4065, 0.2297], ["Zr", 0.2638, 0.119, 0.7042], ["Zr", 0.8631, 0.4446, 0.3309], ["O", 0.0925, 0.9168, 0.2865], ["O", 0.9051, 0.1957, 0.7014], ["O", 0.8365, 0.6789, 0.8277], ["O", 0.9939, 0.5631, 0.8339], ["O", 0.8195, 0.9266, 0.5168], ["O", 0.9944, 0.7457, 0.2121], ["O", 0.5517, 0.6642, 0.7452], ["Zr", 0.5862, 0.5205, 0.5303], ["La", 0.251, 0.1903, 0.2914], ["O", 0.9519, 0.3899, 0.3867], ["Zr", 0.8358, 0.505, 0.7851], ["O", 0.827, 0.8881, 0.3194], ["O", 0.3856, 0.3018, 0.6533], ["O", 0.7119, 0.6788, 0.2405], ["O", 0.2787, 0.7718, 0.7906], ["O", 0.5889, 0.5618, 0.3474], ["O", 0.0799, 0.7442, 0.6368], ["O", 0.5775, 0.7083, 0.52], ["O", 0.0892, 0.0734, 0.3605], ["La", 0.8927, 0.4221, 0.4656], ["O", 0.2338, 0.7788, 0.9068], ["H", 0.9551, 0.6775, 0.186], ["H", 0.0461, 0.2231, 0.2447], ["H", 0.4492, 0.2032, 0.2351], ["H", 0.2687, 0.4077, 0.2138], ["H", 0.0607, 0.5319, 0.8297], ["H", 0.1545, 0.6967, 0.9199], ["H", 0.5999, 0.522, 0.791], ["H", 0.8812, 0.695, 0.8592]]}, "structure_after_r2scan": {"lattice_angstrom": [[11.0, 0.0, 0.0], [-5.5, 9.526, 0.0], [0.0, 0.0, 27.312]], "sites_fractional": [["Mo", 0.1887, 0.6037, 0.0599], ["S", 0.8539, 0.2695, 0.0035], ["S", 0.8544, 0.271, 0.118], ["Mo", 0.3544, 0.9367, 0.0608], ["S", 0.0208, 0.6033, 0.003], ["S", 0.022, 0.6029, 0.1166], ["Mo", 0.1879, 0.1032, 0.061], ["S", 0.8537, 0.7702, 0.0032], ["S", 0.8543, 0.7707, 0.1169], ["Mo", 0.354, 0.4365, 0.0607], ["S", 0.0215, 0.1039, 0.0037], ["S", 0.0209, 0.1035, 0.1182], ["Mo", 0.5208, 0.7697, 0.0611], ["S", 0.1877, 0.4362, 0.0031], ["S", 0.1877, 0.4377, 0.1174], ["Mo", 0.5208, 0.2699, 0.0609], ["S", 0.1886, 0.9381, 0.0035], ["S", 0.1875, 0.9361, 0.118], ["Mo", 0.6867, 0.6031, 0.0607], ["S", 0.3542, 0.2695, 0.0037], ["S", 0.3541, 0.27, 0.1182], ["Mo", 0.8541, 0.9373, 0.0604], ["S", 0.5205, 0.6035, 0.0036], ["S", 0.5203, 0.6025, 0.1183], ["Mo", 0.6875, 0.1036, 0.061], ["S", 0.3561, 0.7711, 0.0035], ["S", 0.3536, 0.7694, 0.118], ["Mo", 0.8539, 0.4365, 0.0603], ["S", 0.521, 0.1035, 0.0037], ["S", 0.5207, 0.1033, 0.1182], ["Mo", 0.0217, 0.7708, 0.0602], ["S", 0.6866, 0.4364, 0.0035], ["S", 0.6879, 0.437, 0.118], ["Mo", 0.0209, 0.2706, 0.0608], ["S", 0.6869, 0.9367, 0.0037], ["S", 0.688, 0.9368, 0.1183], ["O", 0.3355, 0.8931, 0.5786], ["O", 0.8568, 0.0778, 0.6134], ["O", 0.0024, 0.1372, 0.2627], ["Zr", 0.9827, 0.8064, 0.4772], ["O", 0.09, 0.9455, 0.7226], ["Zr", 0.4169, 0.7504, 0.753], ["O", 0.3804, 0.134, 0.7553], ["La", 0.5702, 0.7979, 0.3264], ["Zr", 0.2398, 0.5482, 0.289], ["O", 0.3319, 0.1602, 0.5693], ["O", 0.0361, 0.5322, 0.2815], ["Zr", 0.1052, 0.7423, 0.27], ["O", 0.5446, 0.1298, 0.3635], ["O", 0.5552, 0.9387, 0.7763], ["O", 0.6785, 0.3989, 0.2954], ["Zr", 0.2504, 0.2844, 0.5937], ["Zr", 0.7359, 0.865, 0.5882], ["La", 0.5066, 0.1153, 0.519], ["Zr", 0.5841, 0.5179, 0.2738], ["La", 0.8934, 0.5876, 0.5924], ["O", 0.3664, 0.2746, 0.3768], ["O", 0.3868, 0.4685, 0.56], ["Zr", 0.7778, 0.299, 0.6975], ["Zr", 0.6063, 0.1575, 0.2941], ["O", 0.5509, 0.8413, 0.6069], ["Zr", 0.5415, 0.2716, 0.4072], ["O", 0.8143, 0.0543, 0.4309], ["O", 0.8185, 0.2678, 0.3067], ["La", 0.3404, 0.6725, 0.5443], ["O", 0.139, 0.909, 0.4059], ["O", 0.0687, 0.6909, 0.4643], ["O", 0.8613, 0.799, 0.4159], ["O", 0.7061, 0.6574, 0.5901], ["O", 0.8586, 0.2269, 0.5162], ["O", 0.8626, 0.9673, 0.7495], ["O", 0.3798, 0.1222, 0.4504], ["O", 0.4314, 0.1322, 0.2575], ["O", 0.8897, 0.3847, 0.6338], ["O", 0.1223, 0.2554, 0.4363], ["O", 0.9768, 0.6871, 0.3334], ["La", 0.3195, 0.4798, 0.4082], ["O", 0.8809, 0.6819, 0.738], ["Zr", 0.2069, 0.118, 0.4213], ["O", 0.4446, 0.6053, 0.2791], ["O", 0.0924, 0.2421, 0.5469], ["O", 0.6087, 0.3832, 0.5639], ["O", 0.1428, 0.3771, 0.6318], ["Zr", 0.4787, 0.9612, 0.6405], ["O", 0.9432, 0.4774, 0.7314], ["O", 0.6555, 0.2754, 0.4652], ["O", 0.2847, 0.7548, 0.2696], ["O", 0.0959, 0.9381, 0.8292], ["O", 0.4281, 0.3617, 0.2405], ["O", 0.4426, 0.063, 0.8455], ["O", 0.0773, 0.0244, 0.4807], ["La", 0.1195, 0.7227, 0.7168], ["Zr", 0.6526, 0.8838, 0.4668], ["La", 0.9439, 0.1947, 0.3551], ["O", 0.2777, 0.6111, 0.4671], ["O", 0.5813, 0.7397, 0.4156], ["Zr", 0.1024, 0.3816, 0.7038], ["O", 0.5206, 0.4681, 0.4556], ["O", 0.1414, 0.229, 0.72], ["O", 0.2222, 0.5615, 0.7358], ["O", 0.3181, 0.6631, 0.3604], ["O", 0.0254, 0.8261, 0.551], ["Zr", 0.9444, 0.8667, 0.7791], ["O", 0.8074, 0.8473, 0.6566], ["Zr", 0.181, 0.9428, 0.5988], ["Zr", 0.5362, 0.1073, 0.7798], ["O", 0.3687, 0.8124, 0.691], ["Zr", 0.6826, 0.6108, 0.4131], ["O", 0.4868, 0.9077, 0.4792], ["Zr", 0.5251, 0.2689, 0.6256], ["Zr", 0.9369, 0.0439, 0.6813], ["O", 0.6165, 0.4756, 0.7695], ["O", 0.5954, 0.1416, 0.5993], ["Zr", 0.9813, 0.8722, 0.3507], ["Zr", 0.9553, 0.2996, 0.5821], ["O", 0.0163, 0.4929, 0.5497], ["La", 0.8887, 0.8926, 0.2328], ["O", 0.7404, 0.4652, 0.3943], ["Zr", 0.2509, 0.9033, 0.8458], ["O", 0.5902, 0.1183, 0.6963], ["O", 0.7171, 0.2949, 0.7741], ["O", 0.6833, 0.4145, 0.6671], ["O", 0.6212, 0.9922, 0.284], ["O", 0.7893, 0.6195, 0.4918], ["O", 0.1833, 0.3767, 0.3346], ["Zr", 0.9682, 0.1341, 0.4868], ["La", 0.6564, 0.6162, 0.6909], ["O", 0.1174, 0.0791, 0.6349], ["O", 0.3471, 0.0524, 0.6543], ["La", 0.2789, 0.7917, 0.4207], ["O", 0.2025, 0.4035, 0.2337], ["Zr", 0.2604, 0.1356, 0.7049], ["Zr", 0.8688, 0.4612, 0.3325], ["O", 0.0922, 0.9261, 0.2828], ["O", 0.9014, 0.2108, 0.7016], ["O", 0.8141, 0.6879, 0.8271], ["O", 0.9664, 0.5651, 0.8372], ["O", 0.8188, 0.9411, 0.5182], ["O", 0.9921, 0.7363, 0.2092], ["O", 0.5274, 0.6618, 0.7392], ["Zr", 0.5849, 0.5381, 0.5305], ["La", 0.2428, 0.2104, 0.2891], ["O", 0.9555, 0.4061, 0.3885], ["Zr", 0.8169, 0.5123, 0.7851], ["O", 0.8241, 0.8789, 0.3161], ["O", 0.3834, 0.3188, 0.6563], ["O", 0.7139, 0.6751, 0.2333], ["O", 0.2624, 0.7969, 0.7896], ["O", 0.598, 0.5798, 0.3472], ["O", 0.0804, 0.7597, 0.6374], ["O", 0.5751, 0.724, 0.521], ["O", 0.0862, 0.0841, 0.3592], ["La", 0.8958, 0.4395, 0.4669], ["O", 0.2101, 0.7892, 0.9067], ["H", 0.9171, 0.6488, 0.1969], ["H", 0.0253, 0.2205, 0.2436], ["H", 0.4498, 0.2172, 0.2394], ["H", 0.2882, 0.4184, 0.2181], ["H", 0.0261, 0.5245, 0.8339], ["H", 0.1232, 0.7012, 0.9095], ["H", 0.5758, 0.5231, 0.7868], ["H", 0.8543, 0.702, 0.8594]]}, "definitions": "The barrier for holes is the channel's valence edge less the insulator's, and that for electrons is the insulator's conduction edge less the channel's. By our own rule, the glass's valence edge passes over one filled level for every 20 anions, which in oxides usually puts it 0.2 to 0.7 eV under the highest, and with nitrogen can put it further. Its conduction edge passes over up to as many empty levels that are spread over fewer than ten atoms.", "run_times": ["r²SCAN and HSE06 on the channel in our DFT code, 2 runs (3 to 12 atoms): 8 to 30 s each on 16 vCPUs (AMD EPYC, Intel Xeon).", "melt, quench and vibrations of the glass with PET-MAD, 6 runs (97 atoms): 1,274 to 2,112 s each on 4 vCPUs (AMD EPYC, Intel Xeon).", "r²SCAN relaxation of the glass in our DFT code, 6 runs (97 atoms): 145 to 419 s each on 16 vCPUs (AMD EPYC).", "levels of the glass in our DFT code, once with HSE06 and twice with dielectric-dependent PBE0, 6 runs (97 atoms): 240 to 477 s each on 16 vCPUs (AMD EPYC, Intel Xeon).", "melt and quench of the film with PET-MAD, 16 runs (126 atoms): 1,556 to 3,026 s each on 4 vCPUs (AMD EPYC).", "relaxation of the sheet on the film with PET-MAD and D3, 16 runs (162 atoms): 496 to 998 s each on 4 vCPUs (AMD EPYC).", "r²SCAN+rVV10 relaxation of the stack in our DFT code, 16 runs (162 atoms): 68 to 155 s each on 16 vCPUs (AMD EPYC, Intel Xeon)."]}